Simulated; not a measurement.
{"material": "amorphous Ti₃₈Zr₂₈Y₂₁Lu₁₃ oxide", "family": "amorphous high-κ oxides", "design": {"base": "Ti", "second": "Zr", "second_percent": 28, "third": "Y", "third_percent": 21, "fourth": "Lu", "fourth_percent": 13, "nitrogen": 0}, "nominal_atomic_percent": {"Lu": 4.59, "O": 64.66, "Ti": 13.43, "Y": 7.42, "Zr": 9.89}, "method": "One cell of this glass, which learned potentials quenched from the melt and DFT then relaxed. One cell's values scatter about the glass's. Springs kept the hot anions from pairing. So fast a quench leaves more disorder than a real glass has, and the composition may really crystallise or unmix. VASP then calculated the cells in r²SCAN+rVV10 at one k-point, without spin. A cell counts as relaxed if no force is over 0.15 eV/Å. A learned potential proposes how the ions follow a strain or a field, and directions in which it slides are pinned. That can leave one cell's modulus a fifth too high. The moduli are Voigt's averages, an upper bound. Neighbours are counted within 1.32 times the cation's usual distance to its three nearest anions, and their means are over the cations. The mean bond length averages each kind of bond's median. The formation energy is from the elements' crystals and molecules, whose runs had their own cutoff and k-meshes, with no correction. The electrons' responses are plain r²SCAN's. The spectrum is of independent electrons on a finer mesh, with the empty bands raised by HSE06's shift. Tauc's line is fitted where α is 30,000 to 200,000 per cm, and no gap is given where it ends well below the cells' lowest transitions. The index is at 633 nm, from ε∞ in a finite field, with that spectrum's dispersion.", "check_against_measurements": {"summary": "Against measurements on dense films and bulk glasses of oxides and oxynitrides, this method's mean error, and its root-mean-square error in a change, were: density 1% low and 5% (45 cases); Young's modulus 18% low and 21% (29 cases); index 1% high and 3% (34 cases); dielectric constant κ 3% low and 37% (76 cases); Tauc gap 13% low and 23% (31 cases, and 1 with no value). Over amorphous materials of all sorts, they were 1% high and 2% for 50 bond lengths, and 1% high and 13% for 53 coordination numbers. No formation energy or thermal conductivity was compared.", "properties": {"density": {"bar": "met", "least_change_taken_as_resolved": "12%"}, "Young's modulus": {"bar": "missed, with an error in a change of 21% (23% among films), against a bar of 11% and 64% for predicting no change", "least_change_taken_as_resolved": "26%"}, "refractive index": {"bar": "missed, with an error in a change of 4.1% among films, against a bar of 3.5% and 19% for predicting no change", "least_change_taken_as_resolved": "7%"}, "dielectric constant κ": {"bar": "missed, with an error in a change of 37% (45% among films), against a bar of 15% and 90% for predicting no change", "least_change_taken_as_resolved": "57%"}, "Tauc gap": {"bar": "missed, with an error in a change of 23%, against a bar of 9% and 39% for predicting no change", "least_change_taken_as_resolved": "26%"}, "mean bond length": {"bar": "missed, with an error in a change of 2.7% among films, against a bar of 2% and 22% for predicting no change", "least_change_taken_as_resolved": "4%"}, "mean coordination number": {"bar": "missed, with an error in a change of 13% (15% among films), against a bar of 10% and 69% for predicting no change", "least_change_taken_as_resolved": "17%"}}}, "atoms_in_the_cell": {"Lu": 4, "O": 66, "Ti": 14, "Y": 8, "Zr": 10}, "density_g_per_cm3": 5.441, "youngs_modulus_gpa": 131.017, "mean_coordination": 6.361, "mean_bond_length_angstrom": 2.136, "formation_energy_ev_per_atom": -3.604, "static_dielectric_constant": 24.642, "refractive_index": 2.219, "tauc_gap_ev": 4.254, "bulk_modulus_gpa": 112.202, "shear_modulus_gpa": 50.183, "electronic_dielectric_constant": 4.714, "hse06_gap_between_levels_at_gamma_ev": 3.934, "failures": [], "structure_from_the_learned_potential": {"cubic_cell_side_angstrom": 10.758, "positions_angstrom": {"Lu": [[9.316, 7.419, 4.132], [0.301, 1.581, 0.104], [4.773, 9.795, 5.586], [1.294, 10.211, 5.708]], "O": [[2.056, 5.647, 5.432], [4.113, 6.749, 4.068], [6.559, 5.47, 5.779], [9.961, 10.594, 6.174], [0.252, 8.013, 5.349], [9.368, 0.152, 0.834], [6.389, 8.63, 1.666], [5.79, 4.835, 3.229], [4.019, 10.671, 0.642], [7.43, 6.757, 3.35], [10.597, 0.212, 9.224], [3.358, 0.535, 6.331], [6.491, 7.413, 9.255], [4.902, 6.412, 0.722], [7.835, 0.73, 7.282], [7.021, 0.011, 5.012], [2.725, 0.739, 9.424], [1.469, 9.693, 3.474], [1.535, 7.826, 0.064], [1.612, 1.677, 5.015], [5.783, 4.897, 9.051], [10.18, 3.244, 9.75], [7.303, 10.058, 10.299], [2.264, 6.042, 2.162], [8.846, 9.092, 8.081], [8.33, 6.033, 8.0], [5.782, 8.677, 4.089], [8.241, 8.015, 5.932], [7.618, 3.074, 4.38], [2.982, 1.605, 2.263], [5.835, 1.786, 0.11], [2.94, 8.621, 5.886], [6.583, 0.513, 2.247], [0.315, 5.349, 0.376], [5.162, 2.063, 4.651], [7.483, 4.183, 10.458], [4.201, 2.975, 9.45], [8.079, 2.496, 1.655], [8.753, 6.309, 0.208], [10.637, 2.924, 1.695], [6.134, 9.137, 7.061], [3.211, 3.666, 6.731], [2.054, 2.811, 0.081], [8.719, 9.333, 3.311], [1.263, 9.159, 7.806], [10.591, 7.714, 2.327], [5.445, 1.998, 7.443], [2.947, 5.469, 10.203], [3.863, 10.624, 3.736], [8.126, 1.673, 9.68], [1.283, 10.476, 0.963], [8.836, 4.687, 2.708], [4.328, 3.61, 1.169], [10.126, 0.93, 3.471], [9.086, 5.522, 5.165], [10.064, 8.484, 10.233], [3.547, 8.41, 1.855], [3.514, 8.624, 9.183], [4.518, 6.767, 7.078], [9.91, 3.013, 5.856], [7.815, 3.292, 7.423], [1.227, 2.555, 7.748], [10.653, 4.986, 7.323], [0.522, 4.019, 3.872], [3.145, 3.547, 4.025], [1.655, 6.609, 8.116]], "Ti": [[10.54, 7.094, 0.631], [2.967, 10.276, 2.185], [9.004, 4.589, 6.677], [7.475, 5.931, 9.641], [3.686, 1.798, 0.205], [4.547, 4.758, 10.472], [7.598, 1.026, 0.581], [2.939, 6.928, 0.817], [2.974, 7.689, 7.593], [9.054, 9.877, 9.69], [7.404, 5.079, 4.093], [6.928, 9.726, 3.116], [8.279, 9.939, 6.365], [3.275, 1.706, 4.281]], "Y": [[4.293, 5.062, 5.392], [1.199, 4.456, 9.153], [5.438, 8.993, 10.504], [1.954, 3.822, 2.146], [9.752, 1.79, 7.821], [2.039, 7.359, 4.087], [10.42, 7.524, 7.37], [5.938, 2.683, 2.557]], "Zr": [[9.227, 4.196, 0.748], [1.733, 9.678, 9.674], [6.575, 7.239, 7.109], [9.654, 2.874, 3.605], [6.802, 1.885, 5.909], [1.295, 3.793, 5.749], [10.441, 10.096, 2.447], [5.506, 7.057, 2.738], [3.272, 1.95, 7.748], [6.453, 2.803, 9.073]]}}, "structure_relaxed_by_dft": {"cubic_cell_side_angstrom": 10.731, "positions_angstrom": {"Lu": [[9.302, 7.381, 4.095], [0.329, 1.58, 0.082], [4.755, 9.763, 5.582], [1.266, 10.18, 5.686]], "O": [[2.047, 5.647, 5.456], [4.112, 6.726, 4.097], [6.557, 5.449, 5.771], [9.912, 10.573, 6.186], [0.245, 8.006, 5.332], [9.356, 0.135, 0.822], [6.399, 8.602, 1.662], [5.755, 4.82, 3.22], [4.027, 10.66, 0.631], [7.397, 6.742, 3.34], [10.556, 0.204, 9.185], [3.318, 0.534, 6.306], [6.474, 7.402, 9.239], [4.919, 6.388, 0.714], [7.788, 0.732, 7.274], [6.968, 0.016, 5.004], [2.68, 0.726, 9.407], [1.491, 9.663, 3.457], [1.558, 7.819, 0.104], [1.585, 1.676, 4.985], [5.773, 4.893, 8.995], [10.152, 3.248, 9.715], [7.294, 10.02, 10.293], [2.284, 6.043, 2.182], [8.777, 9.052, 8.064], [8.306, 6.022, 7.982], [5.766, 8.637, 4.086], [8.215, 7.995, 5.906], [7.587, 3.061, 4.339], [2.989, 1.604, 2.245], [5.824, 1.775, 0.122], [2.929, 8.592, 5.869], [6.591, 0.523, 2.26], [0.344, 5.336, 0.39], [5.129, 2.105, 4.653], [7.439, 4.185, 10.449], [4.203, 2.971, 9.432], [8.085, 2.494, 1.646], [8.75, 6.309, 0.19], [10.622, 2.915, 1.687], [6.133, 9.124, 7.062], [3.173, 3.685, 6.775], [2.07, 2.824, 0.071], [8.7, 9.319, 3.316], [1.247, 9.123, 7.761], [10.55, 7.725, 2.288], [5.417, 1.979, 7.43], [2.95, 5.468, 10.186], [3.89, 10.607, 3.715], [8.107, 1.667, 9.662], [1.293, 10.447, 0.967], [8.821, 4.699, 2.694], [4.328, 3.605, 1.167], [10.114, 0.921, 3.47], [9.068, 5.492, 5.14], [10.13, 8.446, 10.098], [3.601, 8.399, 1.833], [3.493, 8.598, 9.153], [4.503, 6.749, 7.075], [9.862, 2.995, 5.835], [7.775, 3.284, 7.404], [1.206, 2.527, 7.726], [10.625, 4.974, 7.292], [0.513, 4.039, 3.86], [3.106, 3.551, 4.033], [1.629, 6.597, 8.144]], "Ti": [[10.524, 7.077, 0.6], [2.977, 10.242, 2.179], [8.972, 4.574, 6.657], [7.451, 5.92, 9.622], [3.693, 1.796, 0.222], [4.556, 4.743, 10.433], [7.59, 1.016, 0.586], [2.955, 6.901, 0.814], [2.953, 7.655, 7.572], [9.028, 9.837, 9.658], [7.375, 5.06, 4.068], [6.91, 9.69, 3.11], [8.225, 9.911, 6.356], [3.252, 1.709, 4.261]], "Y": [[4.289, 5.025, 5.399], [1.216, 4.447, 9.115], [5.415, 8.966, 10.488], [1.946, 3.84, 2.134], [9.722, 1.782, 7.796], [2.05, 7.337, 4.104], [10.372, 7.504, 7.361], [5.926, 2.671, 2.545]], "Zr": [[9.211, 4.187, 0.745], [1.689, 9.626, 9.641], [6.561, 7.215, 7.098], [9.633, 2.859, 3.595], [6.769, 1.888, 5.891], [1.282, 3.789, 5.736], [10.424, 10.063, 2.435], [5.478, 7.031, 2.734], [3.252, 1.929, 7.746], [6.438, 2.796, 9.046]]}}, "run_times": ["melt and quench on the learned potential PET-MAD-S 1.6 (with VASP's single points, to correct its pressure), 6 runs (99 to 102 atoms): 4,971 to 5,549 s each on 4 vCPUs (Intel Xeon).", "r²SCAN+rVV10 relaxation in VASP, 6 runs (99 to 102 atoms): 1,238 to 4,614 s each on 16 vCPUs (AMD EPYC).", "r²SCAN response to a field in VASP, 4 runs (99 to 102 atoms): 2,371 to 2,706 s each on 16 vCPUs (AMD EPYC, Intel Xeon).", "r²SCAN+rVV10 force constants in VASP, 4 runs (99 to 102 atoms): 771 to 901 s each on 16 vCPUs (AMD EPYC, Intel Xeon).", "r²SCAN+rVV10 elastic constants in VASP, 6 runs (99 to 102 atoms): 1,578 to 2,786 s each on 16 vCPUs (AMD EPYC).", "HSE06 levels in VASP, 4 runs (99 to 102 atoms): 352 to 600 s each on 16 vCPUs (AMD EPYC).", "r²SCAN optical spectrum in VASP, 4 runs (99 to 102 atoms): 829 to 1,504 s each on 16 vCPUs (AMD EPYC)."]}